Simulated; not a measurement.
{"formula": "CoCd4Po5", "space_group": "I-4", "property": "relaxed structure and formation energy", "method": {"name": "r²SCAN+rVV10", "program": "our DFT code", "known_error": "On compounds with a large volume per atom in our tests, it missed measured formation enthalpies by 0.06 eV per atom and volumes by 1.7% on average."}, "notes": ["DFT took every step of the relaxation. No distortion of lower symmetry was looked for, except any that an order of spins or orbitals brings, so the crystal may be unstable against one.", "The values with spin–orbit coupling rest on a further run, with no atom moved and the spins started along c. All the others leave it out. In our tests on six compounds, our DFT code and VASP differed by 0.01 eV per atom on average in the coupling's effect on the formation energy.", "The hull is built from a list of measured and predicted phases of these elements, in the same method. Most of those were relaxed by a learned potential and then loosely by DFT, which in a few left the potential's cell as it was.", "In our tests the cohesive energies of 22 transition metals missed by 0.4 eV per atom on average, and a compound carries its elements' errors in proportion.", "Without spin–orbit coupling, which lowers free atoms of Tl, Pb, Bi and Po, the cohesive energy is too high.", "The density takes Po's mass number as 209.", "A label such as Po1 counts that element's sites, in the structure's order.", "Our list of phases has no other structure of this formula, so none was compared.", "Nearly all the compounds of Po from which the hull is built are copies of like elements' compounds, so a missing competing phase is likelier than usual.", "r²SCAN puts the magnetic metals Cr, Fe and Co too low in energy beside many of their compounds, so one that has been made can seem unstable, most of all where that element is among its competing phases. In our tests, the formation energies of CoSb, Co₂P, Zr₂Co, HfCo₂, FeGe, FeSi and Cr₃Si lay about 0.1 to 0.2 eV per atom above measured ones, but those of Pt's alloys with Cr or Fe (CrPt₃, FePt, FePt₃ and Fe₃Pt) lay about as far below.", "Polonium has no stable isotope, so this crystal is radioactive.", "Its gap is called direct or indirect in the zone of the magnetic cell, which is twice as large as the crystal's primitive cell and folds its bands.", "Without spin–orbit coupling, the gap in r²SCAN+rVV10 of a compound of Pb, Bi or Po can be far wider than the real one, as it is in PbTe and Bi₂Te₃.", "With spin–orbit coupling a gap in r²SCAN+rVV10 is usually too narrow, so it needn't be nearer the real one than the gap without.", "r²SCAN+rVV10 can choose the wrong magnetic order, or give one to a crystal that really has none."], "caution": "Some of these results are doubtful; see the notes after them.", "values": {"formation_energy_eV_per_atom": -0.164, "energy_above_hull_meV_per_atom": 81, "cohesive_energy_eV_per_atom": 2.42, "band_gap_eV": 0.45, "gap_is_direct": false, "least_direct_gap_eV": 0.47, "density_g_per_cm3": 7.22, "volume_Å3_per_atom": 35.72, "magnetic_order": "antiferromagnetic", "kind_of_order_is_decided_in_this_method": true, "net_moment_μB_per_formula_unit": 0.0, "formation_energy_with_spin_orbit_eV_per_atom": -0.081, "band_gap_with_spin_orbit_eV": 0.0, "dimensions_of_bonding": 3, "is_polar": false, "nearest_neighbours_Å": {"Co–Po": 2.66, "Cd–Po": 2.9}, "neighbours": {"Co": "4 Po at 2.66 Å [tetrahedron]", "Cd": "4 Po (3 at 2.90 and 1 at 2.91 Å) [tetrahedron, angles 106 to 112°]", "Po1": "4 Cd at 2.90 Å [tetrahedron]", "Po2": "1 Co at 2.66 Å and 3 Cd (2 at 2.90 and 1 at 2.91 Å)"}, "lowest_mixture_of_other_formulas": [{"formula": "CdPo", "space_group": "F-43m", "share_of_atoms": 0.8, "formation_energy_eV_per_atom": -0.304}, {"formula": "Po", "space_group": "P3_221", "share_of_atoms": 0.1, "formation_energy_eV_per_atom": -0.024, "lies_below_the_elements_reference": true, "structure_is_by_analogy": true}, {"formula": "Co", "share_of_atoms": 0.1}], "energy_above_that_mixture_meV_per_atom": 81}, "structure": {"cell": {"a": 10.409, "c": 6.594}, "sites": [["Co", "2a", 0, 0, 0], ["Cd", "8g", 0.1003, 0.2944, 0.5005], ["Po", "2c", 0, 0.5, 0.25], ["Po", "8g", 0.0929, 0.8111, 0.7702]], "relaxed_in": "r²SCAN+rVV10", "before_relaxation": {"source": "a calculated one, made by putting other elements into a structure from the Materials Project or the Crystallography Open Database, with its cell estimated from like compounds, by learned potentials and a fit to DFT's volumes", "space_group": "I-4", "cell": {"a": 10.525, "c": 6.663}, "sites": [["Co", "2a", 0, 0, 0], ["Cd", "8g", 0.103, 0.2961, 0.502], ["Po", "2c", 0, 0.5, 0.25], ["Po", "8g", 0.0921, 0.8116, 0.7664]]}}, "notes_on_the_results": {"notes": ["Two compounds that might be among its lowest competing phases, Co₇Po₁₀ (structure by analogy, space group P-1, with 34 atoms in its primitive cell) and Co₁₉Po₃₄ (structure by analogy, space group P-1, with 53 atoms in its primitive cell), went uncalculated, so the energy above the hull may be too low.", "The formation energy is relative to ferromagnetic fcc Co (lower in r²SCAN+rVV10 than its usual form), hcp Cd and simple cubic Po.", "The relaxed crystal is itself among the listed phases, one built by analogy with a form of Cd₄MnTe₅.", "With spin–orbit coupling any gap is at most 0.03 eV."]}, "run_times": {"relaxation_and_ground_state": ["Our DFT code, r²SCAN+rVV10 single point, 2 runs (10 atoms): 86 s (160 k-points, light settings) and 3.9 min (32 k-points, spin-polarised) on 4 vCPUs (Intel Xeon).", "Our DFT code, r²SCAN+rVV10 single point, 5 runs (spin-polarised, light settings): from 65 s (10 atoms, 192 k-points) to 2.5 min (20 atoms, 96 k-points) on 16 vCPUs (Intel Xeon), summing to 7.4 min.", "Our DFT code, r²SCAN+rVV10 relaxation, 3 runs (spin-polarised): from 3.2 min (10 atoms, 256 k-points, 2 steps) to 11 min (10 atoms, 108 k-points, 15 steps) on 16 vCPUs (Intel Xeon), summing to 19 min.", "Our DFT code, r²SCAN+rVV10 single point with band energies, 3 runs (20 atoms, spin-polarised): from 1.7 min (16 k-points, bands at 11 k-points) to 6.7 min (54 k-points, bands at 43 k-points) on 16 vCPUs (Intel Xeon), summing to 11 min.", "Our DFT code, r²SCAN+rVV10+SOC single point with band energies (20 atoms, 16 k-points, bands at 11 k-points): 17 min on 16 vCPUs (Intel Xeon).", "Together these used 15 vCPU-hours."]}}